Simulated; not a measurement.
{"material": "amorphous SiO₂/largely crystalline HfO₂ with an oxide layer of 75% Lu and 25% Pm", "family": "dipole layers between amorphous silica and largely crystalline hafnia", "design": {"dopant": "Pm", "codopant": "Lu", "share": 75}, "added_cations_1e14_per_cm2": {"Lu": 5.44, "Pm": 1.81}, "method": "Learned potentials made this structure. NEP89 quenched the two films, and PET-MAD relaxed them, and then, with every mass set to 25 u, melted the middle of the stack at 5000 K, held it at 3200 K for 4.5 ps, cooled it to 1400 K in 9 ps and then to 100 K, and relaxed it. r²SCAN in our DFT code at 500 eV (PAW, Γ point, dipole correction) then relaxed it for up to 12 steps, towards 0.12 eV/Å. Atoms tagged 0 stayed where the potentials put them, and those tagged 2 moved as one body. The undoped stacks' and crystalline oxides' values were calculated beforehand in our DFT code, with the same PAW files. A threshold shift is the vacuum step of a blank, which is the same stack with a layer of HfO₂, less this stack's. The learned potential is poor for open 4f shells, so it melted La in place of Pm, and only the DFT relaxation tells the two apart. There Pm is trivalent, with its 4f electrons held in the core, so their levels are left out of the gap.", "check_against_measurements": "This method missed its check: for six elements, differences between mean shifts were 0.32 V off, where 0.25 was allowed and predicting no change gives 0.44. That supports a large change's direction, and not its size. The other quantities are unchecked. No measured shift was compared for Lu. No measured shift was compared for Pm.", "limits": "There is no silicon channel, gate metal or fixed charge, and the layer was put at the interface by hand. The potentials have no explicit long-range electrostatics. PET-MAD's energies favour large dipoles more than r²SCAN's do, so it probably exaggerates differences between layers. The slab's free faces can set its gap. The melt's height is fixed by an assumed volume for each oxide, which the added thickness mostly repeats.", "note": "This is one small glass. Its step scatters from glass to glass by 0.6 to 1.2 V, depending on the layer, so only the mean of many is a prediction. A state's shares are as our DFT code divides it among the atoms, and another division would give other shares.", "caution": "Some of these results are doubtful; see the notes after them.", "zero_of_the_shifts": "The blank only adds HfO₂ to HfO₂, which should shift nothing, yet its vacuum step lies 0.26 ± 0.05 V from that of the stack with no layer, for an unknown cause. So the zero of these shifts is unsure by about that much, and those from the blank were mostly more negative than the measured ones.", "threshold_shift_of_all_cells_V": {"mean": -0.288, "standard_error": 0.068, "cells": 128, "mean_from_the_stack_with_no_layer": -0.024}, "r2SCAN": {"vacuum_step_hafnia_less_silica_eV": -1.595, "slab_gap_eV": 3.973, "highest_filled_state_shares": {"O": 0.94, "Si": 0.02, "Hf": 0.01, "Lu": 0.02, "Pm": 0.0}, "lowest_empty_state_shares": {"O": 0.39, "Si": 0.0, "Hf": 0.6, "Lu": 0.0, "Pm": 0.0}, "threshold_shift_V": 0.45, "largest_force_left_eV_per_angstrom": 0.084, "dopants": {"Lu": {"effective_coordination_number": 5.36, "oxygen_bond_angstrom": 2.219, "share_of_its_oxygens_on_Si": 0.74, "share_of_its_oxygens_on_Hf": 0.56}, "Pm": {"effective_coordination_number": 5.07, "oxygen_bond_angstrom": 2.358, "share_of_its_oxygens_on_Si": 0.36, "share_of_its_oxygens_on_Hf": 0.73}}, "Si_O_Si_bridges": 36, "oxygens_on_one_Si": 27, "O_O_bonds": 0}, "structure_from_the_learned_potentials": {"cell_angstrom": [10.5, 10.5, 29.0], "elements": "O O O O O O O O O Si O O Si Si O Si Si Si O O O O O O O Si O O O O O Si O O O O O O O O O O Si Si Si O Si O O O Si O O O Si Si O O Si Si Si O Si O Si Si O O Si O Si Si O Hf O O Hf Hf Hf O O Hf Hf O O O O Hf O O O O Hf Hf Hf Hf Hf O O O O Hf Hf O O O Hf O Hf O O O Hf Hf O O Hf O O Hf O Hf O O O Hf Hf O O O O O O Hf O O O O O O O O O O O O Lu Pm O O O O Lu O O O O O Lu Lu Pm O Lu Lu", "tags": "01101110110101000101001000100111001000011100110111111101000100000100111121112212122111121122111111222112222212221121222222121221111122122212111111111111111111111111", "positions_angstrom": [[2.528, 2.356, 7.799], [8.911, 8.846, 10.731], [5.456, 9.795, 12.911], [9.384, 2.866, 5.526], [3.89, 2.639, 13.271], [8.921, 3.041, 11.675], [1.08, 6.86, 10.722], [5.701, 1.542, 8.184], [3.073, 8.511, 10.734], [1.788, 8.043, 9.924], [9.777, 0.232, 5.796], [0.231, 4.776, 11.837], [1.121, 2.605, 8.573], [7.079, 3.983, 17.868], [4.651, 5.591, 5.256], [5.046, 5.304, 8.41], [5.757, 1.38, 6.571], [9.78, 9.805, 9.827], [10.267, 6.33, 7.612], [6.725, 7.616, 13.906], [6.161, 8.542, 7.914], [0.676, 4.146, 8.416], [2.492, 5.299, 12.579], [8.3, 8.687, 6.244], [2.06, 7.514, 8.397], [2.782, 2.344, 6.18], [3.879, 7.843, 13.004], [6.246, 7.569, 5.471], [6.214, 5.723, 7.379], [9.53, 0.847, 10.328], [0.945, 9.497, 9.881], [9.153, 4.644, 11.404], [2.756, 3.814, 5.492], [6.211, 10.37, 6.097], [8.275, 9.698, 14.036], [10.495, 1.789, 7.731], [9.468, 9.701, 8.25], [2.093, 6.323, 6.087], [4.251, 1.66, 5.958], [4.008, 9.54, 8.661], [1.584, 2.196, 10.092], [5.511, 8.724, 10.705], [6.706, 8.83, 6.417], [8.045, 3.649, 6.112], [1.153, 6.124, 12.181], [4.853, 1.85, 10.546], [3.29, 5.213, 6.075], [8.326, 5.218, 17.903], [7.429, 2.437, 9.758], [4.749, 6.734, 9.177], [2.061, 5.269, 16.366], [5.458, 4.067, 9.333], [3.534, 0.08, 11.857], [8.148, 5.514, 12.268], [1.117, 7.121, 7.126], [7.627, 8.515, 14.951], [1.428, 1.684, 5.531], [7.371, 4.934, 5.284], [9.78, 4.975, 8.378], [8.322, 1.747, 10.918], [6.162, 5.963, 5.773], [6.855, 2.518, 6.136], [9.676, 9.382, 6.68], [8.59, 4.231, 7.552], [10.389, 1.69, 6.1], [5.048, 8.372, 9.094], [3.717, 4.89, 7.605], [0.492, 8.458, 6.434], [4.231, 8.999, 11.929], [9.137, 5.114, 9.844], [5.863, 2.509, 9.45], [0.093, 3.501, 14.891], [3.638, 8.909, 23.744], [5.26, 1.221, 12.51], [8.613, 7.267, 15.4], [3.897, 7.477, 19.093], [1.889, 2.508, 23.314], [1.89, 7.757, 23.311], [4.955, 3.325, 14.937], [7.141, 6.468, 23.68], [9.67, 2.636, 15.923], [3.638, 5.093, 22.213], [5.389, 7.756, 23.312], [3.584, 0.04, 20.106], [6.234, 1.918, 14.175], [4.28, 2.412, 16.556], [7.159, 5.194, 20.189], [0.143, 10.343, 22.213], [6.887, 7.661, 19.504], [4.555, 7.843, 15.999], [0.137, 3.659, 23.737], [5.388, 9.223, 21.924], [1.875, 1.237, 19.588], [5.236, 1.225, 19.584], [4.132, 3.8, 17.929], [8.681, 6.44, 19.534], [5.426, 6.322, 19.636], [3.713, 5.167, 20.134], [0.14, 6.469, 23.68], [3.64, 1.219, 23.686], [1.89, 3.972, 21.922], [0.138, 7.084, 15.222], [2.068, 6.41, 19.548], [8.891, 9.227, 21.92], [1.891, 1.246, 21.732], [8.892, 6.498, 21.726], [8.889, 2.506, 23.306], [0.14, 8.91, 23.738], [0.16, 9.384, 17.973], [7.136, 3.657, 23.733], [5.386, 1.244, 21.726], [7.14, 1.217, 23.677], [4.19, 6.676, 14.551], [9.064, 1.425, 19.573], [5.389, 6.495, 21.728], [9.794, 4.91, 14.652], [5.387, 2.507, 23.307], [8.888, 3.976, 21.919], [8.895, 1.247, 21.724], [0.139, 5.092, 22.212], [1.892, 6.494, 21.728], [7.139, 10.341, 22.211], [9.197, 8.125, 18.598], [3.639, 3.66, 23.739], [0.311, 2.55, 19.253], [7.138, 5.092, 22.211], [3.639, 10.342, 22.217], [0.511, 5.938, 16.871], [6.863, 3.576, 16.245], [5.454, 10.453, 18.112], [0.11, 0.041, 20.058], [5.731, 5.162, 17.97], [1.892, 9.221, 21.92], [8.89, 7.759, 23.308], [9.0, 0.258, 17.91], [3.639, 6.467, 23.683], [0.14, 1.218, 23.683], [5.387, 3.974, 21.917], [2.372, 5.004, 18.022], [7.14, 8.908, 23.737], [7.206, 0.393, 20.032], [0.099, 5.558, 19.86], [0.689, 2.708, 13.652], [3.455, 2.446, 19.266], [2.196, 6.509, 15.257], [1.341, 3.826, 15.954], [2.011, 3.249, 12.214], [7.884, 1.205, 15.707], [7.284, 0.841, 11.787], [8.326, 2.883, 18.376], [3.703, 4.836, 15.992], [0.493, 7.112, 13.254], [7.674, 5.586, 14.276], [1.485, 8.091, 18.738], [5.942, 2.939, 18.724], [0.385, 8.842, 16.106], [5.562, 5.142, 14.222], [1.737, 0.238, 17.894], [7.319, 9.356, 18.366], [7.375, 9.065, 12.138], [3.585, 9.156, 17.542], [7.131, 9.322, 16.253], [10.207, 4.02, 17.758], [3.052, 0.432, 9.847]]}, "structure_after_r2SCAN": {"cell_angstrom": [10.5, 10.5, 29.0], "elements": "O O O O O O O O O Si O O Si Si O Si Si Si O O O O O O O Si O O O O O Si O O O O O O O O O O Si Si Si O Si O O O Si O O O Si Si O O Si Si Si O Si O Si Si O O Si O Si Si O Hf O O Hf Hf Hf O O Hf Hf O O O O Hf O O O O Hf Hf Hf Hf Hf O O O O Hf Hf O O O Hf O Hf O O O Hf Hf O O Hf O O Hf O Hf O O O Hf Hf O O O O O O Hf O O O O O O O O O O O O Lu Pm O O O O Lu O O O O O Lu Lu Pm O Lu Lu", "tags": "01101110110101000101001000100111001000011100110111111101000100000100111121112212122111121122111111222112222212221121222222121221111122122212111111111111111111111111", "positions_angstrom": [[2.528, 2.356, 7.799], [8.963, 8.746, 10.699], [5.492, 9.664, 12.918], [9.384, 2.866, 5.526], [3.98, 2.511, 13.292], [8.956, 2.946, 11.661], [1.131, 6.779, 10.719], [5.701, 1.542, 8.184], [3.095, 8.458, 10.73], [1.804, 7.99, 9.935], [9.777, 0.232, 5.796], [0.309, 4.647, 11.788], [1.121, 2.605, 8.573], [7.149, 3.548, 17.857], [4.651, 5.591, 5.256], [5.046, 5.304, 8.41], [5.757, 1.38, 6.571], [9.802, 9.751, 9.82], [10.267, 6.33, 7.612], [6.904, 7.479, 13.758], [6.161, 8.542, 7.914], [0.676, 4.146, 8.416], [2.581, 5.191, 12.526], [8.3, 8.687, 6.244], [2.06, 7.514, 8.397], [2.782, 2.344, 6.18], [3.946, 7.672, 12.942], [6.246, 7.569, 5.471], [6.214, 5.723, 7.379], [9.538, 0.786, 10.312], [0.96, 9.446, 9.898], [9.219, 4.538, 11.384], [2.756, 3.814, 5.492], [6.211, 10.37, 6.097], [8.382, 9.59, 14.009], [10.495, 1.789, 7.731], [9.468, 9.701, 8.25], [2.093, 6.323, 6.087], [4.251, 1.66, 5.958], [4.0, 9.519, 8.65], [1.589, 2.158, 10.08], [5.533, 8.687, 10.676], [6.706, 8.83, 6.417], [8.045, 3.649, 6.112], [1.216, 5.991, 12.144], [4.837, 1.826, 10.557], [3.29, 5.213, 6.075], [8.401, 4.79, 17.833], [7.411, 2.406, 9.778], [4.741, 6.723, 9.178], [2.101, 4.856, 16.342], [5.45, 4.057, 9.332], [3.57, -0.017, 11.873], [8.215, 5.399, 12.251], [1.117, 7.121, 7.126], [7.749, 8.346, 14.86], [1.428, 1.684, 5.531], [7.371, 4.934, 5.284], [9.78, 4.975, 8.378], [8.324, 1.677, 10.896], [6.162, 5.963, 5.773], [6.855, 2.518, 6.136], [9.676, 9.382, 6.68], [8.59, 4.231, 7.552], [10.389, 1.69, 6.1], [5.045, 8.355, 9.081], [3.717, 4.89, 7.605], [0.492, 8.458, 6.434], [4.274, 8.897, 11.934], [9.159, 5.073, 9.851], [5.843, 2.493, 9.462], [0.092, 3.195, 14.801], [3.711, 8.42, 23.657], [5.302, 1.094, 12.493], [8.69, 7.084, 15.364], [3.948, 6.929, 18.888], [1.962, 2.019, 23.227], [1.963, 7.268, 23.225], [5.067, 3.072, 14.98], [7.214, 5.979, 23.594], [9.693, 2.267, 15.792], [3.711, 4.604, 22.127], [5.462, 7.267, 23.226], [3.646, -0.456, 20.034], [6.315, 1.678, 14.153], [4.336, 2.074, 16.526], [7.231, 4.73, 20.098], [0.216, 9.854, 22.126], [6.96, 7.227, 19.433], [4.463, 7.548, 15.863], [0.21, 3.17, 23.651], [5.461, 8.734, 21.838], [1.958, 0.785, 19.517], [5.297, 0.746, 19.505], [4.173, 3.392, 17.951], [8.754, 5.999, 19.45], [5.503, 5.896, 19.56], [3.794, 4.695, 20.047], [0.213, 5.98, 23.593], [3.713, 0.73, 23.6], [1.963, 3.483, 21.835], [0.2, 6.736, 15.219], [2.109, 5.929, 19.46], [8.964, 8.738, 21.834], [1.964, 0.757, 21.645], [8.965, 6.009, 21.639], [8.962, 2.017, 23.22], [0.213, 8.421, 23.651], [0.245, 8.955, 17.956], [7.209, 3.168, 23.646], [5.459, 0.755, 21.639], [7.213, 0.728, 23.59], [4.112, 6.382, 14.427], [9.139, 0.973, 19.494], [5.462, 6.006, 21.642], [9.797, 4.627, 14.634], [5.46, 2.018, 23.22], [8.962, 3.486, 21.832], [8.968, 0.758, 21.638], [0.212, 4.603, 22.125], [1.965, 6.005, 21.642], [7.212, 9.852, 22.124], [9.261, 7.68, 18.505], [3.712, 3.171, 23.653], [0.39, 2.078, 19.182], [7.211, 4.603, 22.125], [3.712, 9.853, 22.131], [0.603, 5.587, 16.892], [6.928, 3.134, 16.243], [5.456, 9.943, 18.066], [0.184, -0.428, 19.979], [5.812, 4.717, 17.922], [1.965, 8.732, 21.833], [8.964, 7.27, 23.222], [9.085, -0.164, 17.824], [3.712, 5.978, 23.597], [0.212, 0.729, 23.597], [5.46, 3.484, 21.831], [2.314, 4.43, 18.011], [7.213, 8.419, 23.65], [7.279, -0.077, 19.937], [0.149, 5.083, 19.798], [0.724, 2.51, 13.517], [3.545, 1.972, 19.243], [2.194, 6.048, 15.166], [1.345, 3.46, 15.87], [2.125, 3.115, 12.177], [7.901, 0.913, 15.647], [7.295, 0.741, 11.737], [8.412, 2.461, 18.347], [3.747, 4.504, 16.053], [0.543, 6.918, 13.259], [7.705, 5.43, 14.223], [1.557, 7.675, 18.771], [6.013, 2.487, 18.699], [0.583, 8.44, 16.105], [5.609, 4.94, 14.266], [1.853, -0.218, 17.836], [7.39, 8.928, 18.258], [7.416, 8.955, 12.095], [3.6, 8.708, 17.552], [7.166, 9.098, 16.154], [10.307, 3.592, 17.714], [3.026, 0.353, 9.877]]}, "notes_on_the_results": {"known_limit": "Where our DFT code holds a lanthanide's 4f shell in the core, it uses pslibrary's PAW files with an added f projector. That projector was set by agreement with VASP, so a repeat in VASP isn't wholly independent. "}, "run_times": ["melt and quench of 2 cells with the learned potential PET-MAD, 64 runs (164 atoms): 2,552 to 5,030 s each on 4 vCPUs (AMD EPYC, Intel Xeon).", "r²SCAN relaxation in our DFT code, 128 runs (164 atoms): 147 to 1,136 s each on 16 vCPUs (AMD EPYC, Intel Xeon).", "HSE06 single point in our DFT code, 4 runs (164 atoms): 464 to 1,301 s each on 16 vCPUs (AMD EPYC, Intel Xeon)."]}